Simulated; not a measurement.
{"formula": "YbAu2Si2", "space_group": "I4/mmm", "property": "Mössbauer parameters", "of": {"nucleus": "197Au"}, "method": {"name": "r²SCAN", "program": "dft", "known_error": "Those of linear gold(I) were 11 to 38% too small, and those of square-planar gold(III) up to 1.9 mm/s off, most of all where the measured one is near zero."}, "notes": ["Spin–orbit coupling is left out, which can move the gradients at and beside Yb and Au. In our tests it moved some heavy elements' by next to nothing, and Bi's in Bi₂Se₃ by over half.", "The remaining notes are on the crystal's structure and ground state.", "r²SCAN binds trivalent Yb too weakly, by about 0.6 eV for each Yb atom beyond its usual error, and divalent YbCl₂ by 0.4, in our tests against measurement. It also puts Yb's filled 4f levels too high, which narrows the gap of a compound of divalent Yb or closes it."], "caution": "The crystal's structure or ground state is in some doubt; see the notes after the results.", "values": {"sites": {"Au": {"isomer_shift_mm_per_s": null, "quadrupole_splitting_mm_per_s": -0.92, "Vzz_1e21_V_per_m2": -8.68, "asymmetry": 0, "Vzz_axis": "along c"}}}, "structure": {"cell": {"a": 4.281, "c": 10.079}, "sites": [["Yb", "2a", 0, 0, 0], ["Au", "4d", 0, 0.5, 0.25], ["Si", "4e", 0, 0, 0.3868]], "relaxed_in": "r²SCAN", "starting_structure": "a calculated one from the Materials Project"}, "ground_state": {"method": "r²SCAN", "program": "dft", "energy_above_hull_meV_per_atom": 0, "magnetic_order": "none"}, "notes_on_the_results": {"notes": ["The parameters are for atoms at rest. Velocities are for the γ ray of 77.3 keV. The splitting has the sign of eQVzz, for the ground level's tabulated quadrupole moment Q of +547 mb (Stone, IAEA, INDC(NDS)-0833, 2021).", "At Au the isomer shift comes out as +2.38 mm/s.", "By Löwdin's projections in the DFT code, Au's d orbitals hold 9.58 electrons, and dxy + dx²−y² − (dxz + dyz)/2 − dz² is +0.03, with z along the axis of Vzz. These counts move charge from anions to cations, so they compare only between sites with like neighbours, and to about 0.03 electron. A positive imbalance makes Vzz more positive, but uneven p orbitals, which aren't counted, often outweigh it.", "The isomer shift is against a source in Pt, from the density at the nucleus by a straight line that is fitted to the measured shifts of 12 sites. It misses those by nearly a fifth of their range, so the shift isn't given as a value.", "The remaining notes are on the crystal's structure and ground state.", "Spin–orbit coupling takes the ground state's density of states at the Fermi level from 0.41 to 0.60 per eV per atom. So large a change may come from a sharp peak, and is then unreliable."]}, "run_times": {"this_property": ["r²SCAN single point with electric field gradients (5 atoms, 4,608 k-points): 91 s on 4 vCPUs (Intel Xeon).", "r²SCAN single point with electric field gradients on a coarser k-mesh as a check (5 atoms, 2,025 k-points): 14 s on 4 vCPUs (Intel Xeon).", "r²SCAN single point (5 atoms, 972 k-points): 17 s on 4 vCPUs (AMD EPYC).", "Together these used 8.1 vCPU-minutes."]}}